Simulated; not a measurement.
{"formula": "ScMo2", "space_group": "P6_3/mmc", "property": "plasma frequency and Fermi velocity", "method": {"name": "r²SCAN", "program": "The DFT code and BoltzTraP2 26.3.1", "known_error": "In our tests on 28 metals, its plasma frequencies missed the measured ones by 13% in the median and were mostly too high, most of all in the magnets Fe and FeSn, at 1.7 and 2.6 times the measured."}, "notes": ["BoltzTraP2 interpolated the bands from 198 irreducible k-points. The sums over the Fermi surface are at 300 K, without spin–orbit coupling. The plasma frequency is Drude's, unscreened. All electrons are taken to have one mean free path λ, which isn't calculated. Correlations that make electrons heavier are left out."], "caution": "The crystal's structure or ground state is in some doubt; see the notes after the results.", "structure": {"cell": {"a": 5.397, "c": 8.605}, "sites": [["Sc", "4f", "1/3", "2/3", 0.0619], ["Mo", "2a", 0, 0, 0], ["Mo", "6h", 0.829, 0.658, 0.25]], "relaxed_in": "r²SCAN", "starting_structure": "a calculated one from the Open Quantum Materials Database"}, "values": {"plasma_frequency_eV": 4.73, "rms_fermi_velocity_1e5_m_per_s": 3.81, "resistivity_times_mean_free_path_1e-16_ohm_m2": 9.3, "lowest_plasma_frequency_eV": 3.2, "highest_plasma_frequency_eV": 5.33, "resistivity_times_mean_free_path_along_best_axis_1e-16_ohm_m2": 7.52, "resistivity_times_mean_free_path_along_worst_axis_1e-16_ohm_m2": 17.7}, "ground_state": {"method": "r²SCAN", "program": "dft", "energy_above_hull_meV_per_atom": 37, "magnetic_order": "none"}, "notes_on_the_results": {"notes": ["The plasma frequency is 5.33 eV in the ab plane and 3.20 along c, with a root mean square of 4.73. On their own k-mesh, these sums have 1.06 states per eV and atom at the Fermi level.", "The resistivity times λ is 7.52 × 10⁻¹⁶ Ω m² in the ab plane and 17.7 along c, with a harmonic mean of 9.30.", "The remaining notes are on the crystal's structure and ground state.", "Another structure of this formula, one from OQMD in space group Fd-3m, lies 15 meV per atom below the crystal."]}, "run_times": {"this_property": ["r²SCAN single point with band energies (12 atoms, 320 k-points, bands at 48 k-points): 22 s on 4 vCPUs (AMD EPYC).", "r²SCAN single point with band energies, 4 runs (12 atoms, 320 k-points): from 11 s (bands at 95 k-points) to 18 s (bands at 320 k-points) on 16 vCPUs (AMD EPYC), summing to 57 s.", "BoltzTraP2, band interpolation and Boltzmann transport, 3 runs (12 atoms, 14 bands): from 6 s (198 irreducible k-points) to 10 s (95 irreducible k-points) on 4 vCPUs (AMD EPYC), summing to 23 s.", "Together these used 18 vCPU-minutes."]}}